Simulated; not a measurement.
{"what": "The passage of one Re atom through monolayer 1H-MoTe₂ with one Te vacancy in the upper face.", "series": ["Metals through monolayer 1H-MoTe₂ with one Te vacancy in the upper face (the metal changes)", "Re through openings in monolayer 1H-MoTe₂ (the opening changes)", "Re through sheets with one chalcogen vacancy in the upper face (the sheet changes)"], "method": "Plane-wave PAW DFT in our DFT code, with a smooth cutoff about 450 eV, Gaussian smearing of 0.01 eV, a dipole correction and a search for lower electronic states at each minimum and top. Structures, and every value that names no other method, are from r²SCAN+rVV10 on Γ alone, at its own lattice constant. The values of HSE06+rVV10, rev-vdW-DF2, RPBE are single points at those structures, and not their own minima or saddles. HSE06's rVV10 has our DFT code's own fitted damping. RPBE has no dispersion. Each value under energies includes the change that r²SCAN+rVV10 gave on a Γ-centred 3×3 k-mesh. The periodic cell is neutral, with one guest, and the sheet free-standing, with no substrate, metal film or field. Energies are static, with no zero-point or thermal terms, and with collinear spin and no spin–orbit coupling.", "search": "The learned potential PET-MAD-S 1.6 proposed the structures: it dropped the atom on up to ten spots of each face (or of one, where they're alike) and put it at 16 random places in the sheet, all within 2.6 Å of the defect's middle, and relaxed 12 ways through, of which 2 had their minima relaxed in DFT. The minima and tops given here were then relaxed in r²SCAN+rVV10, with every atom free and the cell fixed, the tops by a climbing elastic band. The atom was also dropped into the widest channel, and straight over the potential's best landing, in r²SCAN+rVV10 itself. The path is the lowest over all those hops, which may be joined through copies by symmetry. Hops that looked far lower than the highest weren't climbed. No path was tried on which the atom stays behind in place of one of the sheet's, so a lower route may exist.", "lab_check": "The barriers are unchecked, as we found no measured one for a metal's passage through a known opening. Against related measurements, mostly on supported sheets or bulk crystals, r²SCAN+rVV10 missed two of our marks. Taking a top under the free atom's energy plus 0.3 eV as passable, it gave 4 of 5 reported outcomes (3 of them inferred with DFT's help), but not the only one that was blocked, Au at bilayer silica. For K on graphene it gave a binding 46% (0.46 eV) stronger, and a height just over 7% lower, than those on graphite, against marks of 25% and 7%. It met our marks on 6 bond lengths in graphene's holes (1.2% off on average; 4 are EXAFS fits of N-doped carbon powders) and on adatoms' sites and magnetism (5 of 6 right, but not Co's site).", "known_errors": "The search can miss a lower path or minimum. A second one, with other random starts and twice the effort, moved 5 of 58 random cases' barriers by over 0.1 eV: one down by 0.4 eV (53%), and four up by 8 to 14%. Another learned potential led DFT to a barrier over 0.1 eV lower in 2 of 27 (by 4 to 5%), and to such a deeper minimum in 1 of 28 (by 7% of its binding). Cells about twice as large moved 10 barriers by 0.05 eV on average (1.5% of their mean, but 45% of the smallest), and their binding energies by up to 7%, though the cases that depend most on the k-mesh weren't among them. In 4 cases VASP, on the same structures, differed by up to 0.02 eV in the barrier (at most 8%) and up to 0.13 eV in the binding energy (29% of that one).", "definitions": "A minimum counts if the guest has pulled none of the sheet's atoms from its place and lies within 3.4 Å of the defect's axis, or else only where no other was found. A landing is the lowest such one that an atom dropped from that side relaxed into, which can lie within the sheet, or at which the proposed paths stopped at over 2.3 Å from the middle on that side, if the way from there has the same top. A barrier is the path's top over that landing, so it leaves out the energy to get away again afterwards. The binding energy is the free atom's and the empty sheet's, less that of the deepest minimum that counts, which needn't lie on the path. A height is over the sheet's middle plane, as that lies about the atom. The solid metal is hcp Re.", "doubts": ["Some of these results are doubtful; see the notes after them."], "empty_sheet": {"cell": "Mo21Te41", "unstrained_lattice_constant_A": 3.54, "faces_are_alike": false, "widest_straight_channel_radius_to_the_nuclei_A": 1.93, "cell_moment_muB": {"r²SCAN+rVV10": 0.0, "HSE06+rVV10": 0.0, "rev-vdW-DF2": 0.0, "RPBE": 0.0}, "highest_filled_and_lowest_empty_level_from_the_upper_vacuum_eV": {"r²SCAN+rVV10": [-5.1, -4.12], "HSE06+rVV10": [-5.35, -3.97]}, "about": "This is the lowest form that was found from starts near the plain cut. One whose atoms have hopped to other sites could be lower.", "largest_move_as_the_opening_relaxed_A": 0.22}, "free_atom_moment_muB": {"r²SCAN+rVV10": 5.0, "HSE06+rVV10": 5.0, "rev-vdW-DF2": 5.0, "RPBE": 5.0}, "outcome": "On the way from below the atom meets a trap, out of which it has to climb about 1.2 eV in r²SCAN+rVV10, more than the barrier from that side. A negative barrier means that those single points put the top's structure under the landing's, so that they show no barrier at that structure. In r²SCAN+rVV10 the cell's moment is 1 μB at the upper landing and 5 at the top, so the barrier assumes that the spin changes freely on the way.", "energies": {"barrier_from_above_eV": {"r²SCAN+rVV10": 4.56, "HSE06+rVV10": 4.51, "rev-vdW-DF2": 4.84, "RPBE": 4.35}, "barrier_from_below_eV": {"r²SCAN+rVV10": 0.1, "HSE06+rVV10": 0.23, "rev-vdW-DF2": -0.29, "RPBE": -0.15}, "binding_energy_eV": {"r²SCAN+rVV10": 5.95, "HSE06+rVV10": 5.85, "rev-vdW-DF2": 6.07, "RPBE": 4.96}, "top_over_the_free_atom_eV": {"r²SCAN+rVV10": -1.39, "HSE06+rVV10": -1.34, "rev-vdW-DF2": -1.23, "RPBE": -0.61}, "deepest_minimum_over_the_solid_metal_eV": {"r²SCAN+rVV10": 2.01}, "top_over_the_solid_metal_eV": {"r²SCAN+rVV10": 6.57}, "deepest_minimum_over_an_adatom_on_the_perfect_sheet_eV": {"r²SCAN+rVV10": -4.46, "HSE06+rVV10": -4.59, "rev-vdW-DF2": -4.54, "RPBE": -4.22}, "top_over_an_adatom_on_the_perfect_sheet_eV": {"r²SCAN+rVV10": 0.09, "HSE06+rVV10": -0.08, "rev-vdW-DF2": 0.3, "RPBE": 0.13}}, "agreement": {"barrier_from_above": "The 4 functionals span 0.49 eV (11% of r²SCAN+rVV10's value), and agree on the sign.", "binding_energy": "The 4 functionals span 1.11 eV (19% of r²SCAN+rVV10's value), and agree on the sign.", "top_over_the_free_atom": "The 4 functionals span 0.78 eV (56% of r²SCAN+rVV10's value), and agree on the sign."}, "rates": {"about": "log₁₀ of the passages a second of an atom at the upper landing, by Arrhenius's law with an assumed, and not calculated, attempt frequency of 10¹³ per second. It leaves out getting away on the far side, and the atom's leaving by easier ways.", "at_100_C": {"r²SCAN+rVV10": -48.6, "HSE06+rVV10": -47.9, "rev-vdW-DF2": -52.4, "RPBE": -45.8, "spread_in_decades": 6.6}, "at_400_C": {"r²SCAN+rVV10": -21.1, "HSE06+rVV10": -20.8, "rev-vdW-DF2": -23.2, "RPBE": -19.6, "spread_in_decades": 3.7}}, "landing_from_above": {"height_A": 1.12, "nearest_neighbours_A": {"Mo": [2.4, 2.4, 2.73], "Te": [2.92, 2.92, 2.95]}, "guest_hirshfeld_moment_muB": 0.89, "guest_bader_charge_e": -0.14, "largest_move_of_a_sheet_atom_A": 0.45, "cell_moment_muB": {"r²SCAN+rVV10": 1.0, "HSE06+rVV10": 1.0, "rev-vdW-DF2": 1.0, "RPBE": 1.0}, "highest_filled_and_lowest_empty_level_from_the_upper_vacuum_eV": {"r²SCAN+rVV10": [-4.92, -4.35], "HSE06+rVV10": [-5.17, -4.3]}}, "landing_from_below": {"height_A": -3.44, "nearest_neighbours_A": {"Te": [2.74, 2.75, 2.75]}, "guest_hirshfeld_moment_muB": 4.55, "guest_bader_charge_e": 0.24, "largest_move_of_a_sheet_atom_A": 0.21, "cell_moment_muB": {"r²SCAN+rVV10": 7.0, "HSE06+rVV10": 7.0, "rev-vdW-DF2": 5.0, "RPBE": 7.0}, "highest_filled_and_lowest_empty_level_from_the_upper_vacuum_eV": {"r²SCAN+rVV10": [-4.75, -4.09], "HSE06+rVV10": [-5.03, -3.97]}}, "top_of_the_path": {"height_A": -3.25, "nearest_neighbours_A": {"Te": [2.62, 2.62, 2.63], "Mo": [3.21]}, "guest_hirshfeld_moment_muB": 3.25, "guest_bader_charge_e": 0.11, "largest_move_of_a_sheet_atom_A": 0.19, "cell_moment_muB": {"r²SCAN+rVV10": 5.0, "HSE06+rVV10": 5.0, "rev-vdW-DF2": 5.0, "RPBE": 5.0}, "highest_filled_and_lowest_empty_level_from_the_upper_vacuum_eV": {"r²SCAN+rVV10": [-4.62, -4.24], "HSE06+rVV10": [-5.01, -4.3]}, "energy_of_bending_the_sheet_alone_eV": 0.29}, "path": {"about": "From above to below, in r²SCAN+rVV10, without the finer mesh. Energies count from the landing from above, and the images' include the smearing's entropy.", "steps": [{"minimum_eV": 0.0, "height_A": 1.12, "nearest_neighbours_A": {"Mo": [2.4, 2.4, 2.73], "Te": [2.92, 2.92, 2.95]}}, {"hop": "climbed", "top_eV": 0.35, "images_height_A": [1.12, 1.13, 1.18, 1.19, 1.14], "images_eV": [0.0, 0.11, 0.29, 0.35, 0.32], "images_cell_moment_muB": [1.0, 1.0, 3.0, 3.0, 3.0]}, {"minimum_eV": 0.32, "height_A": 1.14, "nearest_neighbours_A": {"Mo": [2.54, 2.54, 2.54], "Te": [2.9]}}, {"hop": "climbed", "top_eV": 0.64, "images_height_A": [1.14, 1.17, 1.04, 0.59, 0.07], "images_eV": [0.32, 0.28, 0.08, 0.64, 0.23], "images_cell_moment_muB": [3.0, 3.0, 1.0, 1.0, 1.0], "its_dips_relaxed": [{"minimum_eV": 0.0, "height_A": 1.12, "nearest_neighbours_A": {"Mo": [2.4, 2.4, 2.73], "Te": [2.92, 2.92, 2.95]}}]}, {"minimum_eV": 0.23, "height_A": 0.07, "nearest_neighbours_A": {"Mo": [2.45, 2.45, 2.53], "Te": [2.68, 2.71, 2.71, 2.82, 2.83]}}, {"hop": "climbed", "top_eV": 1.21, "images_height_A": [0.07, 0.08, 0.05, 0.01, -0.08, -0.04], "images_eV": [0.23, 0.46, 1.21, 0.64, 0.46, 0.46], "images_cell_moment_muB": [1.0, 1.0, 1.0, 1.0, 1.0, 1.0]}, {"minimum_eV": 0.46, "height_A": -0.04, "nearest_neighbours_A": {"Mo": [2.48, 2.48, 2.49], "Te": [2.67, 2.71, 2.73, 2.74, 2.76]}}, {"hop": "climbed", "top_eV": 1.21, "images_height_A": [-0.04, -0.09, -0.12, -0.11, -0.08], "images_eV": [0.46, 0.63, 1.21, 0.46, 0.23], "images_cell_moment_muB": [1.0, 1.0, 1.0, 1.0, 1.0]}, {"minimum_eV": 0.23, "height_A": -0.08, "nearest_neighbours_A": {"Mo": [2.45, 2.45, 2.53], "Te": [2.68, 2.71, 2.71, 2.82, 2.83]}}, {"hop": "climbed", "top_eV": 0.64, "images_height_A": [-0.08, -0.61, -1.11, -1.21, -1.2], "images_eV": [0.23, 0.64, 0.01, 0.34, 0.32], "images_cell_moment_muB": [1.0, 1.0, 1.0, 3.0, 3.0], "its_dips_relaxed": [{"minimum_eV": 0.0, "height_A": -1.09, "nearest_neighbours_A": {"Mo": [2.4, 2.4, 2.73], "Te": [2.91, 2.92, 2.95]}}]}, {"minimum_eV": 0.32, "height_A": -1.2, "nearest_neighbours_A": {"Mo": [2.54, 2.54, 2.54], "Te": [2.9]}}, {"hop": "climbed", "top_eV": 4.56, "images_height_A": [-1.2, -1.1, -1.15, -1.64, -2.6, -3.25, -3.44], "images_eV": [0.32, 0.46, 1.24, 2.58, 3.9, 4.56, 4.44], "images_cell_moment_muB": [3.0, 3.0, 1.0, 1.0, 1.0, 5.0, 7.0]}, {"minimum_eV": 4.44, "height_A": -3.44, "nearest_neighbours_A": {"Te": [2.74, 2.75, 2.75]}}], "crosses_this_far_from_the_axis_A": 2.0}, "structures": {"about": "Cartesian positions in Å, from r²SCAN+rVV10, of the guest and of 24 of the sheet's atoms about its way.", "cell": [[15.928, 3.065, 0.0], [-10.619, 12.261, 0.0], [0.0, 0.0, 18.0]], "empty": ["Mo -1.62 0.94 -0.09", "Te 0.00 0.00 -2.02", "Te -1.71 2.95 1.76", "Te -1.78 3.03 -1.82", "Mo 3.49 -2.02 -0.03", "Te 5.26 -3.04 1.79", "Mo 1.62 0.93 -0.09", "Te 3.41 0.00 1.76", "Te 3.51 0.03 -1.82", "Mo 0.00 4.03 -0.03", "Te 1.71 2.94 1.76", "Te 1.78 3.02 -1.81", "Mo 5.28 1.02 0.01", "Mo 3.53 4.06 0.02", "Te 5.30 3.05 1.82", "Te 5.32 3.07 -1.76", "Mo -3.49 -2.02 -0.03", "Te -1.70 -2.95 1.76", "Te -1.73 -3.06 -1.82", "Te -3.40 0.01 1.76", "Te -3.51 0.03 -1.81", "Mo -0.01 -1.87 -0.09", "Te 1.69 -2.94 1.76", "Te 1.72 -3.06 -1.81"], "landing_from_above": ["Re 0.62 -0.35 1.04", "Mo -1.58 0.92 0.05", "Te 0.10 -0.05 -1.85", "Te -1.63 2.98 1.80", "Te -1.72 2.99 -1.75", "Mo 3.52 -2.04 0.03", "Te 5.27 -3.06 1.86", "Mo 1.87 1.29 -0.18", "Te 3.41 0.05 1.82", "Te 3.57 -0.01 -1.84", "Mo 0.07 4.10 -0.03", "Te 1.80 3.12 1.79", "Te 1.80 3.26 -2.00", "Mo 5.25 1.06 0.01", "Mo 3.55 4.14 -0.05", "Te 5.29 3.11 1.79", "Te 5.34 3.09 -1.80", "Mo -3.52 -2.12 -0.03", "Te -1.80 -3.11 1.79", "Te -1.92 -3.18 -2.00", "Te -3.39 -0.07 1.80", "Te -3.45 -0.01 -1.74", "Mo -0.19 -2.26 -0.18", "Te 1.66 -2.98 1.82", "Te 1.80 -3.09 -1.84"], "landing_from_below": ["Re 1.80 1.04 -3.59", "Mo -1.68 1.01 -0.10", "Te -0.08 -0.07 -1.95", "Te -1.71 2.97 1.78", "Te -1.81 3.07 -1.85", "Mo 3.51 -2.08 -0.03", "Te 5.27 -3.05 1.81", "Mo 1.71 1.07 -0.22", "Te 3.39 0.03 1.67", "Te 3.63 -0.05 -1.85", "Mo -0.04 4.07 -0.04", "Te 1.70 2.96 1.71", "Te 1.78 3.21 -1.90", "Mo 5.32 1.04 -0.01", "Mo 3.54 4.08 -0.01", "Te 5.29 3.05 1.81", "Te 5.35 3.09 -1.78", "Mo -3.50 -2.02 -0.01", "Te -1.71 -2.98 1.78", "Te -1.80 -3.12 -1.85", "Te -3.40 0.01 1.77", "Te -3.55 0.03 -1.81", "Mo -0.03 -2.05 -0.13", "Te 1.70 -2.98 1.76", "Te 1.77 -3.12 -1.85"], "top_of_the_path": ["Re 1.82 1.05 -3.41", "Mo -1.65 0.96 -0.10", "Te -0.12 -0.08 -2.04", "Te -1.71 2.95 1.76", "Te -1.81 3.05 -1.83", "Mo 3.50 -2.06 -0.05", "Te 5.26 -3.04 1.80", "Mo 1.67 1.00 -0.21", "Te 3.39 0.02 1.67", "Te 3.65 -0.03 -1.88", "Mo -0.04 4.06 -0.05", "Te 1.70 2.93 1.70", "Te 1.80 3.19 -1.90", "Mo 5.32 1.06 0.00", "Mo 3.57 4.06 0.01", "Te 5.30 3.05 1.83", "Te 5.35 3.09 -1.79", "Mo -3.49 -2.02 -0.02", "Te -1.70 -2.97 1.78", "Te -1.77 -3.11 -1.82", "Te -3.39 0.01 1.77", "Te -3.55 0.03 -1.80", "Mo -0.03 -1.96 -0.12", "Te 1.69 -2.96 1.75", "Te 1.74 -3.10 -1.83"]}, "notes_on_the_results": {"doubts": ["The top is a crossing of two electronic states, and not a smooth saddle. Other functionals would put that crossing elsewhere, so their single points there are probably too low."]}, "run_times": ["relaxation with r²SCAN+rVV10 in our DFT code (3 atoms): 9 s on 8 vCPUs (AMD EPYC).", "starting structures, relaxed by the learned potential PET-MAD-S 1.6 (62 atoms): 33 s on 4 vCPUs (AMD EPYC).", "r²SCAN+rVV10 relaxations in our DFT code, with searches for lower electronic states, 29 runs (62 to 63 atoms): 121 to 3,643 s each on 16 vCPUs (AMD EPYC, AMD EPYC 9755, Intel Xeon).", "a search for resting places and paths, by the learned potential PET-MAD-S 1.6 (63 atoms): 1,949 s on 8 vCPUs (AMD EPYC).", "r²SCAN+rVV10 climbing elastic band in our DFT code, with a search for lower electronic states at its top, 7 runs (63 atoms): 974 to 5,669 s each on 16 vCPUs (AMD EPYC, Intel Xeon).", "single points in our DFT code, with searches for lower electronic states, by r²SCAN+rVV10, rev-vdW-DF2, RPBE, 5 runs (1 to 63 atoms): 41 to 3,416 s each on 16 vCPUs (AMD EPYC, AMD EPYC 9755, Intel Xeon).", "HSE06+rVV10 single point in our DFT code, started from r²SCAN+rVV10's, with searches for lower electronic states, 3 runs (63 atoms): 40 to 165 s each on one H100.", "single points in our DFT code, with searches for lower electronic states, by r²SCAN+rVV10 (62 atoms): 346 s on 16 vCPUs (AMD EPYC 9755).", "HSE06+rVV10 single point in our DFT code, started from r²SCAN+rVV10's, with searches for lower electronic states, 2 runs (1 to 62 atoms): 19 to 49 s each on one H200.", "r²SCAN+rVV10 relaxation of the solid metal in our DFT code (2 atoms): 11 s on 8 vCPUs (AMD EPYC)."]}